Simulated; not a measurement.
{"formula": "La2Zn4SnGe3", "space_group": "P-4m2", "property": "Bader charges", "method": {"name": "r²SCAN, with Bader's analysis of the density", "program": "our DFT code", "known_error": "In our tests on over 100 crystals, our DFT code's and VASP's mean charges of an element differed by 0.01 e in the median, and by about 0.3 e at most, in perchlorates, where our DFT code's match a calculation with all the electrons."}, "notes": ["Sites are numbered by element in the order of the structure's list, and are given only where an element's atoms differ by 0.05 e or more.", "A Bader charge is not an oxidation state: in a salt it's usually smaller, and in an alloy it also counts how the atoms share the space.", "Our own script averages the atoms' charges, and gives any maximum of the density on a bond between two like atoms of a non-metal or metalloid to those atoms.", "Electrons between the atoms, as in an electride, count as an atom's unless the density has a maximum there.", "The values leave out spin–orbit coupling.", "The remaining notes are on the crystal's structure and ground state.", "r²SCAN puts grey tin, the reference for Sn, about 0.1 eV per atom too far below white tin, the metal (against the real difference in Mehl et al., arXiv:2010.07168). So a metal's formation energy can be about 0.1 eV too high for each Sn atom, as our fit to measured intermetallics also finds, with a wide scatter. That changes its energy above the hull only where elemental Sn is a competing phase."], "values": {"mean_charges_e": {"La": 1.52, "Zn": -0.02, "Sn": -0.45, "Ge": -0.84}, "charges_of_unlike_sites_e": {"Zn1": 0.02, "Zn2": 0.02, "Zn3": -0.07, "Ge1": -0.7, "Ge2": -0.91}, "mean_basin_volumes_Å3": {"La": 23.5, "Zn": 16.3, "Sn": 25.0, "Ge": 23.6}}, "structure": {"cell": {"a": 4.536, "c": 10.103}, "sites": [["La", "2g", 0, 0.5, 0.2449], ["Zn", "1a", 0, 0, 0], ["Zn", "1b", 0.5, 0.5, 0], ["Zn", "2g", 0, 0.5, 0.6352], ["Sn", "1c", 0.5, 0.5, 0.5], ["Ge", "1d", 0, 0, 0.5], ["Ge", "2g", 0, 0.5, 0.875]], "relaxed_in": "r²SCAN", "starting_structure": "a calculated one from the Alexandria database"}, "ground_state": {"method": "r²SCAN", "program": "our DFT code", "energy_above_hull_meV_per_atom": 65, "magnetic_order": "none"}, "run_times": {"this_property": ["Our DFT code, r²SCAN single point with Bader charges (10 atoms, 432 k-points): 85 s on 4 vCPUs (Intel Xeon)."]}}